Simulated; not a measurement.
{"material": "amorphous SiO₂/largely crystalline HfO₂ with an oxide layer of 50% C and 50% Ca", "family": "dipole layers between amorphous silica and largely crystalline hafnia", "design": {"dopant": "C", "codopant": "Ca", "share": 50}, "added_cations_1e14_per_cm2": {"C": 3.63, "Ca": 3.63}, "method": "Learned potentials made this structure. NEP89 quenched the two films, and PET-MAD relaxed them, and then, with every mass set to 25 u, melted the middle of the stack at 5000 K, held it at 3200 K for 4.5 ps, cooled it to 1400 K in 9 ps and then to 100 K, and relaxed it. r²SCAN at 500 eV (PAW, Γ point, dipole correction) then relaxed it for up to 12 steps, towards 0.12 eV/Å. Atoms tagged 0 stayed where the potentials put them, and those tagged 2 moved as one body. The undoped stacks' and crystalline oxides' values were calculated beforehand in the DFT code, with the same PAW files. A threshold shift is the vacuum step of a blank, which is the same stack with a layer of HfO₂, less this stack's. In trials with C alone, no chain of bonds joined the silica to the hafnia in 12 of 16 cells. The shift of such a cell is that of two separate faces with the oxide between them, and not of a bonded gate stack. About half of the carbon was free CO₂.", "check_against_measurements": "This method missed its check: for six elements, differences between mean shifts were 0.32 V off, where 0.25 was allowed and predicting no change gives 0.44. That supports a large change's direction, and not its size. The other quantities are unchecked. No measured shift was compared for C. No measured shift was compared for Ca.", "limits": "There is no silicon channel, gate metal or fixed charge, and the layer was put at the interface by hand. The potentials have no explicit long-range electrostatics. PET-MAD's energies favour large dipoles more than r²SCAN's do, so it probably exaggerates differences between layers. The slab's free faces can set its gap. The melt's height is fixed by an assumed volume for each oxide, which the added thickness mostly repeats.", "note": "This is one small glass. Its step scatters from glass to glass by 0.6 to 1.2 V, depending on the layer, so only the mean of many is a prediction. A state's shares are as the DFT code divides it among the atoms, and another division would give other shares.", "zero_of_the_shifts": "The blank only adds HfO₂ to HfO₂, which should shift nothing, yet its vacuum step lies 0.26 ± 0.05 V from that of the stack with no layer, for an unknown cause. So the zero of these shifts is unsure by about that much, and those from the blank were mostly more negative than the measured ones.", "threshold_shift_of_all_cells_V": {"mean": -0.777, "standard_error": 0.092, "cells": 124, "mean_from_the_stack_with_no_layer": -0.517}, "r2SCAN": {"vacuum_step_hafnia_less_silica_eV": -0.406, "slab_gap_eV": 4.232, "highest_filled_state_shares": {"O": 0.95, "Si": 0.0, "Hf": 0.01, "C": 0.02, "Ca": 0.03}, "lowest_empty_state_shares": {"O": 0.49, "Si": 0.05, "Hf": 0.35, "C": 0.01, "Ca": 0.1}, "threshold_shift_V": -0.593, "largest_force_left_eV_per_angstrom": 1.895, "dopants": {"C": {"effective_coordination_number": 2.7, "oxygen_bond_angstrom": 1.252, "share_of_its_oxygens_on_Si": 0.09, "share_of_its_oxygens_on_Hf": 0.27}, "Ca": {"effective_coordination_number": 4.78, "oxygen_bond_angstrom": 2.298, "share_of_its_oxygens_on_Si": 0.29, "share_of_its_oxygens_on_Hf": 0.41}}, "Si_O_Si_bridges": 46, "oxygens_on_one_Si": 4, "O_O_bonds": 0}, "structure_from_the_learned_potentials": {"cell_angstrom": [10.5, 10.5, 30.0], "elements": "O O Si Si Si Si O Si O O O Si O O O O O O O O Si Si Si Si O O O O O O O Si O O O O O O Si O Si O O O Si Si Si Si O O Si Si Si O O O Si O O O O O O Si Si Si O O O O O O Hf O O O Hf O Hf O O Hf Hf O Hf O O O O Hf O Hf Hf O O O O O O O O O O O O O O O O Hf O O Hf Hf O Hf O O O O Hf Hf Hf O Hf Hf Hf Hf O O O O O O Hf O O O O Hf Hf O O Hf C C Ca C O O O Ca Ca O O O O O O O C O O Ca", "tags": "01000011111001110101001001000010001001101101101111101111101100010011000011211122222122212221112211222121211111121222211212121221121122211211212111111111111111111111", "positions_angstrom": [[1.488, 1.186, 7.204], [3.586, 1.521, 10.039], [5.208, 3.607, 6.548], [2.001, 6.512, 8.769], [0.108, 1.765, 7.899], [2.524, 10.424, 6.978], [0.287, 3.842, 11.315], [8.081, 0.987, 12.242], [3.558, 3.386, 11.916], [5.46, 9.172, 13.158], [7.035, 2.228, 12.406], [10.142, 4.735, 8.199], [2.964, 9.984, 8.497], [9.53, 1.621, 11.889], [4.744, 9.74, 10.57], [8.256, 0.055, 13.545], [0.076, 7.246, 5.405], [0.302, 9.958, 14.241], [6.92, 10.474, 6.417], [9.05, 8.107, 13.151], [5.449, 0.636, 6.751], [6.545, 5.991, 6.69], [4.326, 4.815, 11.815], [3.738, 6.014, 6.413], [5.057, 3.62, 8.165], [6.603, 3.768, 10.21], [7.717, 6.801, 5.934], [5.443, 2.107, 6.072], [2.614, 6.814, 5.581], [1.752, 9.341, 6.047], [2.178, 7.016, 10.32], [5.653, 4.68, 9.228], [9.348, 0.839, 7.39], [1.266, 7.563, 7.773], [7.648, 7.942, 10.904], [9.539, 5.99, 7.378], [3.376, 6.123, 7.998], [3.01, 8.725, 12.162], [9.54, 4.836, 11.001], [9.103, 8.836, 6.52], [4.358, 9.652, 12.172], [0.248, 1.782, 9.523], [10.342, 3.314, 7.418], [1.599, 1.686, 11.836], [6.933, 3.731, 11.801], [9.23, 7.217, 6.334], [3.205, 1.865, 11.554], [9.324, 9.434, 14.204], [4.543, 5.237, 10.255], [9.145, 4.511, 9.461], [0.258, 2.233, 11.078], [4.172, 0.146, 9.376], [2.509, 7.217, 11.919], [8.337, 4.497, 12.023], [9.874, 6.396, 11.186], [1.238, 7.0, 12.964], [9.173, 7.786, 11.577], [7.96, 9.428, 8.614], [9.718, 9.081, 10.7], [7.567, 0.171, 10.931], [6.523, 4.466, 6.122], [3.907, 4.44, 5.985], [3.986, 0.092, 6.231], [8.141, 9.358, 10.195], [1.427, 7.761, 6.156], [8.323, 10.082, 7.188], [5.763, 4.585, 12.546], [3.556, 6.075, 12.423], [5.176, 6.732, 6.223], [1.083, 5.178, 8.809], [6.45, 5.825, 8.341], [5.37, 0.556, 8.37], [7.509, 1.814, 20.443], [2.197, 4.32, 17.047], [7.521, 4.242, 22.773], [0.52, 0.399, 18.985], [5.765, 9.634, 19.315], [9.306, 5.624, 20.938], [7.522, 8.022, 24.152], [0.526, 6.776, 22.57], [4.021, 4.247, 22.782], [5.772, 5.358, 23.056], [4.019, 8.025, 24.158], [9.28, 8.169, 20.703], [5.772, 0.114, 23.064], [0.521, 4.246, 22.782], [9.271, 1.476, 24.545], [5.796, 2.913, 20.667], [2.27, 1.481, 24.552], [4.021, 2.777, 24.176], [5.771, 1.478, 24.542], [0.496, 7.004, 20.387], [7.528, 7.044, 20.425], [2.295, 2.878, 20.659], [2.271, 9.174, 24.589], [2.271, 3.926, 24.595], [4.072, 3.267, 18.909], [0.365, 5.731, 18.834], [9.268, 3.922, 24.594], [0.524, 9.5, 22.772], [4.014, 1.528, 22.589], [5.753, 8.156, 20.672], [2.27, 6.731, 24.536], [9.542, 4.195, 16.834], [7.52, 1.524, 22.587], [3.265, 4.278, 15.116], [4.002, 8.476, 18.833], [5.746, 5.631, 20.795], [9.251, 2.895, 20.773], [5.824, 4.399, 19.124], [0.478, 3.203, 18.985], [4.009, 6.776, 22.572], [9.253, 9.658, 19.325], [0.523, 8.024, 24.157], [5.773, 9.17, 24.584], [2.271, 0.12, 23.07], [7.521, 9.496, 22.766], [2.225, 8.161, 20.639], [7.544, 8.462, 18.858], [4.02, 9.501, 22.772], [2.258, 9.664, 19.309], [0.521, 2.777, 24.177], [4.054, 1.834, 20.428], [9.272, 6.726, 24.524], [0.524, 1.796, 20.465], [9.271, 5.357, 23.056], [2.271, 5.364, 23.061], [3.981, 7.02, 20.381], [7.669, 5.721, 18.953], [5.774, 3.923, 24.595], [3.784, 0.71, 12.568], [2.266, 0.357, 20.924], [5.769, 6.729, 24.523], [0.523, 1.528, 22.59], [7.521, 2.775, 24.173], [2.218, 5.62, 20.834], [9.273, 0.372, 20.929], [9.27, 9.167, 24.582], [0.435, 8.437, 18.747], [9.27, 4.345, 19.326], [9.273, 0.114, 23.065], [5.765, 0.367, 20.916], [7.52, 6.77, 22.568], [2.256, 4.311, 19.148], [2.505, 3.672, 15.912], [9.559, 3.389, 15.996], [1.812, 0.915, 14.176], [6.411, 5.959, 16.333], [9.553, 2.603, 15.156], [2.463, 7.369, 14.837], [4.011, 0.419, 18.968], [3.574, 6.137, 16.468], [6.832, 7.963, 14.314], [7.514, 0.412, 18.975], [3.891, 5.766, 18.833], [7.546, 3.224, 18.897], [0.386, 6.574, 14.979], [5.882, 5.007, 17.036], [1.99, 2.53, 15.699], [5.619, 6.905, 15.92], [1.383, 6.987, 14.336], [8.664, 8.827, 15.541], [7.627, 5.997, 15.983], [9.542, 7.048, 16.716]]}, "structure_after_r2SCAN": {"cell_angstrom": [10.5, 10.5, 30.0], "elements": "O O Si Si Si Si O Si O O O Si O O O O O O O O Si Si Si Si O O O O O O O Si O O O O O O Si O Si O O O Si Si Si Si O O Si Si Si O O O Si O O O O O O Si Si Si O O O O O O Hf O O O Hf O Hf O O Hf Hf O Hf O O O O Hf O Hf Hf O O O O O O O O O O O O O O O O Hf O O Hf Hf O Hf O O O O Hf Hf Hf O Hf Hf Hf Hf O O O O O O Hf O O O O Hf Hf O O Hf C C Ca C O O O Ca Ca O O O O O O O C O O Ca", "tags": "01000011111001110101001001000010001001101101101111101111101100010011000011211122222122212221112211222121211111121222211212121221121122211211212111111111111111111111", "positions_angstrom": [[1.488, 1.186, 7.204], [3.571, 1.499, 10.032], [5.208, 3.607, 6.548], [2.001, 6.512, 8.769], [0.108, 1.765, 7.899], [2.524, 10.424, 6.978], [0.2, 3.735, 11.355], [7.989, 0.912, 12.209], [3.396, 3.439, 11.724], [5.441, 9.189, 13.121], [6.959, 2.164, 12.38], [10.142, 4.735, 8.199], [2.964, 9.984, 8.497], [9.437, 1.485, 11.793], [4.825, 9.71, 10.497], [8.111, -0.036, 13.512], [0.076, 7.246, 5.405], [0.136, 9.817, 14.201], [6.92, 10.474, 6.417], [8.876, 7.988, 13.236], [5.449, 0.636, 6.751], [6.545, 5.991, 6.69], [4.222, 4.826, 11.783], [3.738, 6.014, 6.413], [5.057, 3.62, 8.165], [6.58, 3.745, 10.203], [7.717, 6.801, 5.934], [5.443, 2.107, 6.072], [2.614, 6.814, 5.581], [1.752, 9.341, 6.047], [2.163, 7.122, 10.248], [5.653, 4.68, 9.228], [9.348, 0.839, 7.39], [1.266, 7.563, 7.773], [7.574, 7.863, 10.883], [9.539, 5.99, 7.378], [3.376, 6.123, 7.998], [3.036, 8.868, 12.048], [9.475, 4.752, 11.033], [9.103, 8.836, 6.52], [4.437, 9.726, 12.076], [0.216, 1.758, 9.51], [10.342, 3.314, 7.418], [1.56, 1.536, 11.777], [6.84, 3.678, 11.807], [9.23, 7.217, 6.334], [3.138, 1.871, 11.538], [9.152, 9.375, 14.214], [4.55, 5.277, 10.24], [9.14, 4.514, 9.462], [0.212, 2.124, 11.091], [4.172, 0.146, 9.376], [2.528, 7.363, 11.794], [8.259, 4.414, 12.043], [9.788, 6.312, 11.287], [1.191, 7.319, 12.766], [9.056, 7.696, 11.643], [7.96, 9.428, 8.614], [9.629, 8.999, 10.795], [7.466, 0.086, 10.916], [6.523, 4.466, 6.122], [3.907, 4.44, 5.985], [3.986, 0.092, 6.231], [8.086, 9.288, 10.198], [1.427, 7.761, 6.156], [8.323, 10.082, 7.188], [5.639, 4.512, 12.522], [3.487, 6.168, 12.331], [5.176, 6.732, 6.223], [1.083, 5.178, 8.809], [6.45, 5.825, 8.341], [5.37, 0.556, 8.37], [6.84, 1.171, 19.22], [1.561, 3.968, 15.928], [6.842, 3.634, 21.554], [-0.136, -0.221, 17.713], [5.06, 9.003, 18.102], [8.652, 5.058, 19.769], [6.843, 7.415, 22.933], [-0.153, 6.168, 21.352], [3.342, 3.64, 21.564], [5.093, 4.75, 21.838], [3.341, 7.418, 22.939], [8.584, 7.592, 19.321], [5.093, -0.494, 21.846], [-0.157, 3.639, 21.564], [8.592, 0.869, 23.326], [5.118, 2.29, 19.441], [1.592, 0.874, 23.333], [3.342, 2.17, 22.957], [5.093, 0.871, 23.324], [-0.167, 6.436, 19.232], [6.843, 6.472, 19.232], [1.622, 2.247, 19.458], [1.593, 8.566, 23.37], [1.592, 3.318, 23.377], [3.391, 2.614, 17.677], [-0.297, 5.135, 17.701], [8.589, 3.314, 23.375], [-0.155, 8.893, 21.554], [3.335, 0.92, 21.37], [5.05, 7.568, 19.496], [1.591, 6.123, 23.317], [8.898, 3.93, 15.803], [6.841, 0.916, 21.368], [2.955, 4.203, 14.263], [3.291, 7.778, 17.592], [5.092, 5.024, 19.631], [8.591, 2.277, 19.616], [5.162, 3.777, 17.959], [-0.193, 2.589, 17.779], [3.33, 6.169, 21.353], [8.542, 9.085, 17.883], [-0.156, 7.416, 22.938], [5.095, 8.562, 23.365], [1.593, -0.488, 21.851], [6.843, 8.889, 21.547], [1.578, 7.566, 19.484], [6.748, 7.828, 17.589], [3.341, 8.893, 21.554], [1.564, 9.01, 18.086], [-0.158, 2.169, 22.958], [3.372, 1.192, 19.191], [8.594, 6.119, 23.306], [-0.156, 1.143, 19.234], [8.592, 4.75, 21.838], [1.592, 4.756, 21.842], [3.323, 6.407, 19.235], [7.023, 5.091, 17.851], [5.096, 3.316, 23.376], [3.888, 0.76, 12.491], [1.578, -0.254, 19.693], [5.091, 6.122, 23.304], [-0.156, 0.921, 21.371], [6.842, 2.167, 22.954], [1.563, 5.017, 19.63], [8.581, -0.242, 19.608], [8.591, 8.559, 23.363], [-0.14, 7.781, 17.553], [8.597, 3.728, 18.223], [8.594, -0.494, 21.847], [5.074, -0.239, 19.693], [6.841, 6.162, 21.35], [1.606, 3.686, 17.992], [2.238, 3.422, 14.921], [9.212, 3.071, 15.072], [2.066, 0.113, 14.066], [5.934, 5.565, 15.472], [9.53, 2.214, 14.351], [2.336, 8.039, 14.554], [3.317, -0.237, 17.713], [2.973, 5.997, 15.747], [6.602, 7.972, 14.439], [6.762, -0.203, 17.717], [3.344, 5.092, 17.732], [6.922, 2.595, 17.718], [0.645, 6.665, 14.814], [5.514, 4.413, 15.884], [2.095, 2.191, 14.69], [5.099, 6.54, 15.314], [1.372, 7.391, 14.095], [8.522, 8.825, 15.618], [7.157, 5.837, 15.151], [9.329, 6.425, 16.043]]}, "run_times": ["melt and quench of 2 cells with the learned potential PET-MAD, 64 runs (164 atoms): 2,156 to 4,932 s each on 4 vCPUs (AMD EPYC, Intel Xeon).", "r²SCAN relaxation, 125 runs (164 atoms): 141 to 1,114 s each on 16 vCPUs (AMD EPYC, Intel Xeon).", "HSE06 single point, 4 runs (164 atoms): 451 to 696 s each on 16 vCPUs (AMD EPYC)."]}